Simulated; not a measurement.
{"series": "on hydroxylated rutile SnO₂(110), with 4.7 terminal OH and 4.7 bridging OH per nm²: first SnL₄ binds at O–H and loses L as HL; and in this step H₂O replaces the grafted group's L with OH, releasing HL", "what_changes": "the ligand L", "about": "These values are gathered from the members' own records, and the series may have further members that aren't given here. A pair of members is compared in the methods that have both. The methods disagree on it if two put it in opposite orders, each by more than any stated margin, and it's otherwise too close to tell if one is within that margin. Signs are counted likewise. A percentage is null where the mean size is within the margin. Agreement between methods doesn't show that they're right.", "quantities": [{"quantity": "the barrier from the lowest earlier minimum on the surface to the saddle, in eV", "methods_and_checks": ["Plane-wave PAW DFT on slabs in VASP 6.6.1, with no zero-point terms. A learned potential proposed the structures, r²SCAN+rVV10 converged them, and any other method is a single point on those. This sort of step missed our check against measurements. Against 4 measured apparent activation energies, of silanes with silica's OH and of water with Al–CH₃, with zero-point terms added, r²SCAN+rVV10 was off by 0.27 eV on average (31% of their mean size), and too low in 2. On the same structures the error was 0.26 eV (30%) in HSE06-D3(BJ), 0.28 eV (33%) in rev-vdW-DF2, 0.48 eV (56%) in RPBE. Of 5 differences over 0.3 eV between those cases, r²SCAN+rVV10 had the right sign in 3, and was off by 0.45 eV (55%) on average. One reference was measured in supercritical CO₂, and one is our slope through two measured rates. No barrier of a metal precursor, or on a nitride, was checked. As a rough test of energies, one molecule's ligand exchanges in r²SCAN+rVV10 released this share of a whole cycle's measured heat, which includes the film's condensation: 72% for Al₂O₃. These checks, and any counts of repeated searches, are from calculations in our DFT code, another code. On our DFT code's structures for 81 cases, VASP's barriers and energies differed from that code's by a mean 0.016 eV in r²SCAN+rVV10 (1.4% of their mean size), by 0.009 eV or less in HSE06-D3(BJ) and RPBE (under 1%), and by 0.031 eV in rev-vdW-DF2 (3%). In the 38 quickest of 64 cases that were repeated whole, r²SCAN+rVV10's values differed by a median 0.013 eV (1%). But three of those searches ended with another path or site, and had values up to fourfold, or 1.5 eV, apart. RPBE has no dispersion term, so can put a state that dispersion binds, as it does a large adsorbed molecule, far too high. The methods' agreement is therefore also counted without it."], "members": [{"member": "I", "note": "Its own record lists a doubt. Its saddle is very loose, or another motion's.", "r²SCAN+rVV10": 1.18, "HSE06-D3(BJ)": 1.32, "rev-vdW-DF2": 1.16, "RPBE": 0.9}, {"member": "OMe", "note": "Its own record lists a doubt. It counts from a metastable form of the surface, which other members may not.", "r²SCAN+rVV10": 0.36, "HSE06-D3(BJ)": 0.49, "rev-vdW-DF2": 0.35, "RPBE": 0.51}], "agreement": {"margin": 0.03, "all methods but RPBE": {"on_each_member's_sign": {"agree": 2, "disagree": 0}, "on_each_pair's_order": {"agree": 1, "disagree": 0}}, "all methods": {"on_each_member's_sign": {"agree": 2, "disagree": 0}, "on_each_pair's_order": {"agree": 1, "disagree": 0}}, "HSE06-D3(BJ) against r²SCAN+rVV10": {"on_each_member's_sign": {"agree": 2, "disagree": 0}, "on_each_pair's_order": {"agree": 1, "disagree": 0}, "mean_difference": 0.135, "mean_absolute_difference_as_percent_of_the_mean_size": 17.5, "mean_absolute_difference_in_changes_between_members_as_percent_of_their_mean_size": 1.2}, "rev-vdW-DF2 against r²SCAN+rVV10": {"on_each_member's_sign": {"agree": 2, "disagree": 0}, "on_each_pair's_order": {"agree": 1, "disagree": 0}, "mean_difference": -0.015, "mean_absolute_difference_as_percent_of_the_mean_size": 1.9, "mean_absolute_difference_in_changes_between_members_as_percent_of_their_mean_size": 1.2}, "RPBE against r²SCAN+rVV10": {"on_each_member's_sign": {"agree": 2, "disagree": 0}, "on_each_pair's_order": {"agree": 1, "disagree": 0}, "mean_difference": -0.065, "mean_absolute_difference_as_percent_of_the_mean_size": 27.9, "mean_absolute_difference_in_changes_between_members_as_percent_of_their_mean_size": 52.4}}}, {"quantity": "the largest rise on the whole way from the reactants to the products, any desorption included, in eV", "methods_and_checks": ["Plane-wave PAW DFT on slabs in VASP 6.6.1, with no zero-point terms. A learned potential proposed the structures, r²SCAN+rVV10 converged them, and any other method is a single point on those. This sort of step missed our check against measurements. Against 4 measured apparent activation energies, of silanes with silica's OH and of water with Al–CH₃, with zero-point terms added, r²SCAN+rVV10 was off by 0.27 eV on average (31% of their mean size), and too low in 2. On the same structures the error was 0.26 eV (30%) in HSE06-D3(BJ), 0.28 eV (33%) in rev-vdW-DF2, 0.48 eV (56%) in RPBE. Of 5 differences over 0.3 eV between those cases, r²SCAN+rVV10 had the right sign in 3, and was off by 0.45 eV (55%) on average. One reference was measured in supercritical CO₂, and one is our slope through two measured rates. No barrier of a metal precursor, or on a nitride, was checked. As a rough test of energies, one molecule's ligand exchanges in r²SCAN+rVV10 released this share of a whole cycle's measured heat, which includes the film's condensation: 72% for Al₂O₃. These checks, and any counts of repeated searches, are from calculations in our DFT code, another code. On our DFT code's structures for 81 cases, VASP's barriers and energies differed from that code's by a mean 0.016 eV in r²SCAN+rVV10 (1.4% of their mean size), by 0.009 eV or less in HSE06-D3(BJ) and RPBE (under 1%), and by 0.031 eV in rev-vdW-DF2 (3%). In the 38 quickest of 64 cases that were repeated whole, r²SCAN+rVV10's values differed by a median 0.013 eV (1%). But three of those searches ended with another path or site, and had values up to fourfold, or 1.5 eV, apart. RPBE has no dispersion term, so can put a state that dispersion binds, as it does a large adsorbed molecule, far too high. The methods' agreement is therefore also counted without it."], "members": [{"member": "I", "note": "Its own record lists a doubt.", "r²SCAN+rVV10": 1.45, "HSE06-D3(BJ)": 1.67, "rev-vdW-DF2": 1.43, "RPBE": 0.91}, {"member": "OMe", "note": "Its own record lists a doubt. It counts from a metastable form of the surface, which other members may not.", "r²SCAN+rVV10": 0.85, "HSE06-D3(BJ)": 0.81, "rev-vdW-DF2": 0.75, "RPBE": 0.51}], "agreement": {"margin": 0.03, "all methods but RPBE": {"on_each_member's_sign": {"agree": 2, "disagree": 0}, "on_each_pair's_order": {"agree": 1, "disagree": 0}}, "all methods": {"on_each_member's_sign": {"agree": 2, "disagree": 0}, "on_each_pair's_order": {"agree": 1, "disagree": 0}}, "HSE06-D3(BJ) against r²SCAN+rVV10": {"on_each_member's_sign": {"agree": 2, "disagree": 0}, "on_each_pair's_order": {"agree": 1, "disagree": 0}, "mean_difference": 0.09, "mean_absolute_difference_as_percent_of_the_mean_size": 11.3, "mean_absolute_difference_in_changes_between_members_as_percent_of_their_mean_size": 43.3}, "rev-vdW-DF2 against r²SCAN+rVV10": {"on_each_member's_sign": {"agree": 2, "disagree": 0}, "on_each_pair's_order": {"agree": 1, "disagree": 0}, "mean_difference": -0.06, "mean_absolute_difference_as_percent_of_the_mean_size": 5.2, "mean_absolute_difference_in_changes_between_members_as_percent_of_their_mean_size": 13.3}, "RPBE against r²SCAN+rVV10": {"on_each_member's_sign": {"agree": 2, "disagree": 0}, "on_each_pair's_order": {"agree": 1, "disagree": 0}, "mean_difference": -0.44, "mean_absolute_difference_as_percent_of_the_mean_size": 38.3, "mean_absolute_difference_in_changes_between_members_as_percent_of_their_mean_size": 33.3}}}, {"quantity": "the saddle's energy from the gas, in eV", "methods_and_checks": ["Plane-wave PAW DFT on slabs in VASP 6.6.1, with no zero-point terms. A learned potential proposed the structures, r²SCAN+rVV10 converged them, and any other method is a single point on those. This sort of step missed our check against measurements. Against 4 measured apparent activation energies, of silanes with silica's OH and of water with Al–CH₃, with zero-point terms added, r²SCAN+rVV10 was off by 0.27 eV on average (31% of their mean size), and too low in 2. On the same structures the error was 0.26 eV (30%) in HSE06-D3(BJ), 0.28 eV (33%) in rev-vdW-DF2, 0.48 eV (56%) in RPBE. Of 5 differences over 0.3 eV between those cases, r²SCAN+rVV10 had the right sign in 3, and was off by 0.45 eV (55%) on average. One reference was measured in supercritical CO₂, and one is our slope through two measured rates. No barrier of a metal precursor, or on a nitride, was checked. As a rough test of energies, one molecule's ligand exchanges in r²SCAN+rVV10 released this share of a whole cycle's measured heat, which includes the film's condensation: 72% for Al₂O₃. These checks, and any counts of repeated searches, are from calculations in our DFT code, another code. On our DFT code's structures for 81 cases, VASP's barriers and energies differed from that code's by a mean 0.016 eV in r²SCAN+rVV10 (1.4% of their mean size), by 0.009 eV or less in HSE06-D3(BJ) and RPBE (under 1%), and by 0.031 eV in rev-vdW-DF2 (3%). In the 38 quickest of 64 cases that were repeated whole, r²SCAN+rVV10's values differed by a median 0.013 eV (1%). But three of those searches ended with another path or site, and had values up to fourfold, or 1.5 eV, apart. RPBE has no dispersion term, so can put a state that dispersion binds, as it does a large adsorbed molecule, far too high. The methods' agreement is therefore also counted without it."], "members": [{"member": "I", "note": "Its own record lists a doubt. Its saddle is very loose, or another motion's.", "r²SCAN+rVV10": 0.48, "HSE06-D3(BJ)": 0.63, "rev-vdW-DF2": 0.55, "RPBE": 0.76}, {"member": "OMe", "note": "Its own record lists a doubt. It counts from a metastable form of the surface, which other members may not.", "r²SCAN+rVV10": -0.42, "HSE06-D3(BJ)": -0.27, "rev-vdW-DF2": -0.32, "RPBE": 0.22}], "agreement": {"margin": 0.03, "all methods but RPBE": {"on_each_member's_sign": {"agree": 2, "disagree": 0}, "on_each_pair's_order": {"agree": 1, "disagree": 0}}, "all methods": {"on_each_member's_sign": {"agree": 1, "disagree": 1}, "on_each_pair's_order": {"agree": 1, "disagree": 0}}, "HSE06-D3(BJ) against r²SCAN+rVV10": {"on_each_member's_sign": {"agree": 2, "disagree": 0}, "on_each_pair's_order": {"agree": 1, "disagree": 0}, "mean_difference": 0.15, "mean_absolute_difference_as_percent_of_the_mean_size": 33.3, "mean_absolute_difference_in_changes_between_members_as_percent_of_their_mean_size": 0.0}, "rev-vdW-DF2 against r²SCAN+rVV10": {"on_each_member's_sign": {"agree": 2, "disagree": 0}, "on_each_pair's_order": {"agree": 1, "disagree": 0}, "mean_difference": 0.085, "mean_absolute_difference_as_percent_of_the_mean_size": 18.9, "mean_absolute_difference_in_changes_between_members_as_percent_of_their_mean_size": 3.3}, "RPBE against r²SCAN+rVV10": {"on_each_member's_sign": {"agree": 1, "disagree": 1}, "on_each_pair's_order": {"agree": 1, "disagree": 0}, "mean_difference": 0.46, "mean_absolute_difference_as_percent_of_the_mean_size": 102.2, "mean_absolute_difference_in_changes_between_members_as_percent_of_their_mean_size": 40.0}}}, {"quantity": "the adsorption energy, in eV", "methods_and_checks": ["Plane-wave PAW DFT on slabs in VASP 6.6.1, with no zero-point terms. A learned potential proposed the structures, r²SCAN+rVV10 converged them, and any other method is a single point on those. This sort of step missed our check against measurements. Against 4 measured apparent activation energies, of silanes with silica's OH and of water with Al–CH₃, with zero-point terms added, r²SCAN+rVV10 was off by 0.27 eV on average (31% of their mean size), and too low in 2. On the same structures the error was 0.26 eV (30%) in HSE06-D3(BJ), 0.28 eV (33%) in rev-vdW-DF2, 0.48 eV (56%) in RPBE. Of 5 differences over 0.3 eV between those cases, r²SCAN+rVV10 had the right sign in 3, and was off by 0.45 eV (55%) on average. One reference was measured in supercritical CO₂, and one is our slope through two measured rates. No barrier of a metal precursor, or on a nitride, was checked. As a rough test of energies, one molecule's ligand exchanges in r²SCAN+rVV10 released this share of a whole cycle's measured heat, which includes the film's condensation: 72% for Al₂O₃. These checks, and any counts of repeated searches, are from calculations in our DFT code, another code. On our DFT code's structures for 81 cases, VASP's barriers and energies differed from that code's by a mean 0.016 eV in r²SCAN+rVV10 (1.4% of their mean size), by 0.009 eV or less in HSE06-D3(BJ) and RPBE (under 1%), and by 0.031 eV in rev-vdW-DF2 (3%). In the 38 quickest of 64 cases that were repeated whole, r²SCAN+rVV10's values differed by a median 0.013 eV (1%). But three of those searches ended with another path or site, and had values up to fourfold, or 1.5 eV, apart. RPBE has no dispersion term, so can put a state that dispersion binds, as it does a large adsorbed molecule, far too high. The methods' agreement is therefore also counted without it."], "members": [{"member": "I", "note": "Its own record lists a doubt.", "r²SCAN+rVV10": -0.71, "HSE06-D3(BJ)": -0.68, "rev-vdW-DF2": -0.61, "RPBE": -0.14}, {"member": "OMe", "note": "Its own record lists a doubt. It counts from a metastable form of the surface, which other members may not.", "r²SCAN+rVV10": -0.79, "HSE06-D3(BJ)": -0.76, "rev-vdW-DF2": -0.67, "RPBE": -0.29}], "agreement": {"margin": 0.03, "all methods but RPBE": {"on_each_member's_sign": {"agree": 2, "disagree": 0}, "on_each_pair's_order": {"agree": 1, "disagree": 0}}, "all methods": {"on_each_member's_sign": {"agree": 2, "disagree": 0}, "on_each_pair's_order": {"agree": 1, "disagree": 0}}, "HSE06-D3(BJ) against r²SCAN+rVV10": {"on_each_member's_sign": {"agree": 2, "disagree": 0}, "on_each_pair's_order": {"agree": 1, "disagree": 0}, "mean_difference": 0.03, "mean_absolute_difference_as_percent_of_the_mean_size": 4.0, "mean_absolute_difference_in_changes_between_members_as_percent_of_their_mean_size": 0.0}, "rev-vdW-DF2 against r²SCAN+rVV10": {"on_each_member's_sign": {"agree": 2, "disagree": 0}, "on_each_pair's_order": {"agree": 1, "disagree": 0}, "mean_difference": 0.11, "mean_absolute_difference_as_percent_of_the_mean_size": 14.7, "mean_absolute_difference_in_changes_between_members_as_percent_of_their_mean_size": 25.0}, "RPBE against r²SCAN+rVV10": {"on_each_member's_sign": {"agree": 2, "disagree": 0}, "on_each_pair's_order": {"agree": 1, "disagree": 0}, "mean_difference": 0.535, "mean_absolute_difference_as_percent_of_the_mean_size": 71.3, "mean_absolute_difference_in_changes_between_members_as_percent_of_their_mean_size": 87.5}}}, {"quantity": "the reaction energy, in eV", "methods_and_checks": ["Plane-wave PAW DFT on slabs in VASP 6.6.1, with no zero-point terms. A learned potential proposed the structures, r²SCAN+rVV10 converged them, and any other method is a single point on those. This sort of step missed our check against measurements. Against 4 measured apparent activation energies, of silanes with silica's OH and of water with Al–CH₃, with zero-point terms added, r²SCAN+rVV10 was off by 0.27 eV on average (31% of their mean size), and too low in 2. On the same structures the error was 0.26 eV (30%) in HSE06-D3(BJ), 0.28 eV (33%) in rev-vdW-DF2, 0.48 eV (56%) in RPBE. Of 5 differences over 0.3 eV between those cases, r²SCAN+rVV10 had the right sign in 3, and was off by 0.45 eV (55%) on average. One reference was measured in supercritical CO₂, and one is our slope through two measured rates. No barrier of a metal precursor, or on a nitride, was checked. As a rough test of energies, one molecule's ligand exchanges in r²SCAN+rVV10 released this share of a whole cycle's measured heat, which includes the film's condensation: 72% for Al₂O₃. These checks, and any counts of repeated searches, are from calculations in our DFT code, another code. On our DFT code's structures for 81 cases, VASP's barriers and energies differed from that code's by a mean 0.016 eV in r²SCAN+rVV10 (1.4% of their mean size), by 0.009 eV or less in HSE06-D3(BJ) and RPBE (under 1%), and by 0.031 eV in rev-vdW-DF2 (3%). In the 38 quickest of 64 cases that were repeated whole, r²SCAN+rVV10's values differed by a median 0.013 eV (1%). But three of those searches ended with another path or site, and had values up to fourfold, or 1.5 eV, apart. RPBE has no dispersion term, so can put a state that dispersion binds, as it does a large adsorbed molecule, far too high. The methods' agreement is therefore also counted without it."], "members": [{"member": "I", "note": "Its own record lists a doubt.", "r²SCAN+rVV10": 0.52, "HSE06-D3(BJ)": 0.75, "rev-vdW-DF2": 0.64, "RPBE": 0.52}, {"member": "OMe", "note": "Its own record lists a doubt. It counts from a metastable form of the surface, which other members may not.", "r²SCAN+rVV10": -0.11, "HSE06-D3(BJ)": -0.15, "rev-vdW-DF2": -0.06, "RPBE": -0.18}], "agreement": {"margin": 0.03, "all methods but RPBE": {"on_each_member's_sign": {"agree": 2, "disagree": 0}, "on_each_pair's_order": {"agree": 1, "disagree": 0}}, "all methods": {"on_each_member's_sign": {"agree": 2, "disagree": 0}, "on_each_pair's_order": {"agree": 1, "disagree": 0}}, "HSE06-D3(BJ) against r²SCAN+rVV10": {"on_each_member's_sign": {"agree": 2, "disagree": 0}, "on_each_pair's_order": {"agree": 1, "disagree": 0}, "mean_difference": 0.095, "mean_absolute_difference_as_percent_of_the_mean_size": 42.9, "mean_absolute_difference_in_changes_between_members_as_percent_of_their_mean_size": 42.9}, "rev-vdW-DF2 against r²SCAN+rVV10": {"on_each_member's_sign": {"agree": 2, "disagree": 0}, "on_each_pair's_order": {"agree": 1, "disagree": 0}, "mean_difference": 0.085, "mean_absolute_difference_as_percent_of_the_mean_size": 27.0, "mean_absolute_difference_in_changes_between_members_as_percent_of_their_mean_size": 11.1}, "RPBE against r²SCAN+rVV10": {"on_each_member's_sign": {"agree": 2, "disagree": 0}, "on_each_pair's_order": {"agree": 1, "disagree": 0}, "mean_difference": -0.035, "mean_absolute_difference_as_percent_of_the_mean_size": 11.1, "mean_absolute_difference_in_changes_between_members_as_percent_of_their_mean_size": 11.1}}}]}